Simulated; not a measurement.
{"formula": "Cs2NaTlF6", "space_group": "Fm-3m", "property": "band gap under pressure", "method": {"name": "r²SCAN, from cells of slightly less and more volume with the shape and atoms relaxed, at 0 K", "program": "dft", "known_error": "In our tests of r²SCAN on nine mostly stiff crystals without moments, the gap's dE/d ln V was on average 1.0 eV from the measured one and its dE/dP 7 meV per GPa, though a soft crystal's error per GPa can be many times that."}, "notes": ["The slopes leave out spin–orbit coupling, which can change them.", "The remaining notes are on the crystal's structure and ground state.", "The gap of a halide in r²SCAN is typically 25 to 35% too narrow, by our tests."], "values": {"gap_slope_with_pressure_meV_per_GPa": 51.0, "gap_slope_with_log_volume_eV": -2.01, "least_direct_gap_slope_with_log_volume_eV": -2.01, "hydrostatic_bulk_modulus_GPa": 39.4}, "structure": {"cell": {"a": 8.99}, "sites": [["Cs", "8c", 0.25, 0.25, 0.25], ["Na", "4a", 0, 0, 0], ["Tl", "4b", 0.5, 0.5, 0.5], ["F", "24e", 0.2576, 0, 0]], "relaxed_in": "r²SCAN", "starting_structure": "a calculated one from the Materials Project"}, "ground_state": {"method": "r²SCAN", "program": "dft", "energy_above_hull_meV_per_atom": 0, "band_gap_eV": 4.39, "band_gap_with_spin_orbit_eV": 4.37, "magnetic_order": "none"}, "notes_on_the_results": {"notes": ["With 2% less and more volume (steps of 0.02 in ln V), and the shape and atoms relaxed, the pressure changes by +0.84 and −0.74 GPa, which is a bulk modulus of 39.4 GPa.", "The r²SCAN gap changes by +42 meV when squeezed and by −38 meV when stretched, so dE/d ln V is −2.01 eV and dE/dP is 51.0 meV per GPa.", "The gap stays direct, so the least direct gap has nearly the same slope."]}, "run_times": {"this_property": ["r²SCAN relaxation in a fixed cell, 3 runs (10 atoms, 6×6×6 k-mesh, 3 steps): 12 to 15 s each on 4 vCPUs (AMD EPYC), summing to 42 s.", "r²SCAN single point with band energies, 3 runs (10 atoms, 4×4×4 k-mesh, bands at 22 k-points): 7 to 9 s each on 4 vCPUs (AMD EPYC), summing to 24 s.", "Together these used 4.4 vCPU-minutes."]}}